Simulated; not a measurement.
{"property": "the formation energy and dipole of a step, from a vicinal face", "crystal": "fcc Rh", "terrace": "(111)", "step": "the A step (close-packed, with a square microfacet)", "vicinal_face": "(223)", "PBEsol_sizes_ang": {"terraces' width": 10.79, "step's period": 2.67, "step's height": 2.18}, "series": ["The A step (close-packed, with a square microfacet) on Rh(111), by the terraces' width", "The A step (close-packed, with a square microfacet) between (111) terraces, on the (223) faces of fcc crystals, by the crystal"], "method": "Plane-wave PAW DFT in VASP 6.6.1, in r²SCAN+rVV10, PBEsol, RPBE and LDA, with the dataset Rh (made for PBE), a cutoff of 400 eV and 0.3 eV of first-order Methfessel–Paxton smearing, from which the energies are extrapolated to none. In rVV10, b is 11.95. PBEsol relaxed the atoms, keeping their symmetry, until no force passed 0.005 eV/Å, with rough real-space projectors and 28 k-points in the whole zone. Each method's energy is a single point on that structure, stretched to the method's own bulk lattice, on 130 k-points in PBEsol and as dense a mesh in the others. Each slab's energy includes a small correction for the truncation of its Ewald sum. The runs have no spin. There is no spin–orbit, zero-point or thermal term. No reconstruction was tried, though some real faces and edges have one.", "definitions": "A vicinal face is a regular staircase of terraces and steps, each one layer high. The step's energy is the face's energy less that of its terraces, for each period or length of step, so it includes the steps' interaction at this spacing. The terraces' part is read from a straight line through the energies of relaxed flat slabs of 4 to 12 layers, whose single points have 1764 k-points, at as many Rh atoms for the area projected on the terrace. That fit, and the mean that gives the terrace's work function, weight the thicker slabs more. The dipole is the fall in the work function from the flat terrace's, times the face's area for each period of step and the vacuum's permittivity, and is positive with its positive end outward. Each slab was cut from the bulk crystal with a centre of inversion, so that its two faces are alike, and no atom is held. Lengths are in Å, and atoms are listed from the outermost in. Neighbours are those within 3.20 Å as cut. An atom's move and the mean change in its distances to them are from the slab as cut. Its d centre is the mean energy of its filled d states, relative to the Fermi level.", "known_errors": "This method missed our check against 13 measured step energies, some of which are free energies at high temperature. r²SCAN+rVV10's median error was 17% (PBEsol 11%, LDA 14%, RPBE 41%), within our mark of 20%, but only 61% of clearly different pairs came in the right order, where we asked for 80%. Its eight values on Cu, Ag, Pt and Pb were all within 20%, and two on TiN(100) within 31%. On Nb(110) it was five times the measured value, whose surface probably held oxygen. Its dipoles were 28% under the measured one on Cu(111), and 76% under on Pt(111). In PBEsol tests, steps' energies on Cu(111), Cu(100), Ru(0001), Mo(110) and Ir(111) stayed within ±1.5% in slabs 16 to 24 Å thick. Al's were up to 17% higher at 18 Å than at 24 Å with a denser k-mesh and wider smearing, and their dipoles were up to 3.5 times as large, or of the other sign. From 24 to 36 Å, four of Al's then stayed within ±3%, though their dipoles still moved by 10 to 28%. One on Ir(110) varied by ±9% from 18 to 30 Å, one on Pb(100) by ±10% from 18 to 24 Å, and one on Pb(111) by ±13% from 18 to 36 Å. On wide terraces of Cu and Ag, a k-mesh 1.7 times as dense each way moved them by 1 to 3%. Relaxing in each method moved those on Cu, Ru, Mo and TiN(100) by at most 0.5%. None of 13 steps found a lower structure when shaken in a cell twice as long.", "step_energy_meV_per_period": {"r²SCAN+rVV10": 560, "PBEsol": 562, "RPBE": 444, "LDA": 591}, "step_energy_meV_per_ang": {"r²SCAN+rVV10": 208.8, "PBEsol": 210.7, "RPBE": 163.0, "LDA": 222.8}, "agreement": "The methods agree on its sign, and their range is 27% of their mean.", "changes_in_PBEsol's_energy_per_period_in_numerical_checks": {"a slab about 13 Å thick in place of 18": "-5 meV (1%)", "a k-mesh about 1.25 times as coarse each way": "-2 meV (0%)", "the two flat slabs of the nearest thicknesses in place of the line through all": "-4 meV (1%)"}, "trial_with_spin": "In r²SCAN+rVV10, on the relaxation's k-mesh and begun with 1 μB on each transition-metal atom, the thinner slab kept up to 0.36 μB on an atom, and changed in energy by -3 meV for each period of step, with its terrace and all that lies beneath.", "vicinal_face's_surface_energy_J_per_m2": {"r²SCAN+rVV10": 2.865, "PBEsol": 2.703, "RPBE": 2.014, "LDA": 2.897}, "vicinal_face's_work_function_eV": {"r²SCAN+rVV10": 5.03, "PBEsol": 5.09, "RPBE": 4.78, "LDA": 5.36}, "step_dipole_debye_per_period": {"r²SCAN+rVV10": 0.156, "PBEsol": 0.151, "RPBE": 0.143, "LDA": 0.145}, "change_in_PBEsol's_dipole_on_the_thinner_slab": "+0.004 debye (3%)", "in_PBEsol": {"missing_neighbours_per_period_beyond_the_terraces'": 2.0, "estimate_from_the_terrace's_energy_and_square_roots_of_neighbour_counts_meV_per_period": 703, "fall_in_the_step's_energy_by_relaxation_meV_per_period": 68, "slab": {"face": "(223)", "atoms": {"Rh": 39}, "thickness_in_the_terrace's_layers": 8.4, "cell_ang": [[2.669, 0.0, 0.0], [0.0, 11.003, 0.0], [0.0, 0.0, 29.4]], "upper_face's_atoms_that_lack_neighbours": ["Rh at 1.33 9.95 23.27; 7 neighbours; moved by +0.00 -0.08 -0.12; bonds -1.8%; d centre -2.30 eV", "Rh at 0.00 7.75 22.86; 9 neighbours; moved by +0.00 -0.02 -0.08; bonds -1.0%; d centre -2.62 eV", "Rh at 1.33 5.51 22.42; 9 neighbours; moved by +0.00 +0.01 -0.06; bonds -0.6%; d centre -2.56 eV", "Rh at 0.00 3.23 21.97; 9 neighbours; moved by +0.00 -0.01 -0.05; bonds -0.6%; d centre -2.58 eV", "Rh at 1.33 0.98 21.60; 10 neighbours; moved by +0.00 +0.01 +0.04; bonds -0.1%; d centre -2.69 eV"]}}, "terrace's_surface_energy_J_per_m2": {"r²SCAN+rVV10": 2.615, "PBEsol": 2.445, "RPBE": 1.817, "LDA": 2.623}, "terrace's_work_function_eV": {"r²SCAN+rVV10": 5.23, "PBEsol": 5.29, "RPBE": 4.96, "LDA": 5.54}, "bulk_lattices_ang": {"r²SCAN+rVV10": {"a": 3.795}, "PBEsol": {"a": 3.774}, "RPBE": {"a": 3.848}, "LDA": {"a": 3.754}}, "doubts": ["Some of these results are doubtful; see the notes after them."], "notes_on_the_results": {"doubts": ["In r²SCAN+rVV10, spin lowers the thinner slab by 3 meV for each period of step, so that method's values, which are without spin, aren't of its lowest state. The other methods weren't tried with spin."]}, "run_times": ["r²SCAN+rVV10 fit of a bulk lattice, in VASP (1 atoms): 94 s on 16 vCPUs (AMD EPYC).", "PBEsol fit of a bulk lattice, in VASP (1 atoms): 28 s on 16 vCPUs (Intel Xeon).", "RPBE fit of a bulk lattice, in VASP (1 atoms): 28 s on 16 vCPUs (AMD EPYC).", "LDA fit of a bulk lattice, in VASP (1 atoms): 46 s on 16 vCPUs (AMD EPYC).", "PBEsol relaxation of a slab, in VASP (39 atoms): 1,804 s on 32 vCPUs (AMD EPYC).", "r²SCAN+rVV10 single point of a slab, in VASP (39 atoms): 1,583 s on 32 vCPUs (Intel Xeon).", "PBEsol relaxation of a slab, in VASP, 10 runs (4 to 28 atoms): 37 to 632 s each on 16 vCPUs (AMD EPYC).", "r²SCAN+rVV10 single point of a slab, in VASP, 12 runs (4 to 28 atoms): 109 to 976 s each on 16 vCPUs (AMD EPYC, Intel Xeon).", "PBEsol single point of a slab, in VASP, 2 runs (39 atoms): 728 to 913 s each on 32 vCPUs (AMD EPYC, Intel Xeon).", "PBEsol single point of a slab, in VASP, 10 runs (4 to 28 atoms): 33 to 624 s each on 16 vCPUs (AMD EPYC, Intel Xeon).", "RPBE single point of a slab, in VASP (39 atoms): 1,360 s on 32 vCPUs (AMD EPYC).", "RPBE single point of a slab, in VASP, 9 runs (4 to 12 atoms): 57 to 379 s each on 16 vCPUs (AMD EPYC, Intel Xeon).", "LDA single point of a slab, in VASP (39 atoms): 688 s on 32 vCPUs (Intel Xeon).", "LDA single point of a slab, in VASP, 9 runs (4 to 12 atoms): 38 to 440 s each on 16 vCPUs (AMD EPYC)."]}